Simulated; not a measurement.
{"step": "Mo((CH3)3CN)2(N(CH3)2)2* → Mo(CH3C(CH2)(CH3)N)((CH3)3CN)(N(CH3)2)2* + H*", "covered_by": "H*, 8 in the cell, or 4.6 a nm²", "face": "Mo(110)", "about": "Part of a network of reactions for the thermal atomic layer deposition of Mo on itself. The slab was cut from the crystal at rev-vdW-DF2's lattice (a = 3.149 Å), and is 6.7 Å thick, with its lowest 50% of atoms held. In rev-vdW-DF2's tests of this slab with Cl, CO and an adatom, a finer k-mesh than the energies' moved an energy of adsorption by up to 0.03 eV (1.5%), a wider cell (where the site was the same) by 0.02 eV (0.8%), and more held layers by 0.02 eV (0.9%), where the percentages are of those energies' mean size. ", "method": "Plane-wave PAW DFT in our DFT code. rev-vdW-DF2 made the structures and vibrations, from starts that learned potentials proposed, and r²SCAN+rVV10, optB88-vdW and RPBE are single points on those structures. optB88-vdW is close kin to rev-vdW-DF2, so their agreement shows little. RPBE has no dispersion, so it binds large fragments too weakly, to the slab and to each other. A star marks what is adsorbed. Energies are electronic, with no zero-point energy unless they say so. PET-MAD ran with D3 dispersion. The slab is Mo100, with its lowest 50 atoms held, in a cell of 1.75 nm² by 25 Å, with a dipole correction. Its k-mesh is 2×2 shifted for structures and 3×3 for energies, which are extrapolated from a Gaussian smearing of 0.2 eV. Each energy had a search for lower electronic states. rev-vdW-DF2's also tested for a magnet, and the other methods have spin only where it found one. In a bond or a structure the slab's atoms are marked (s) and the layer's (l), and z is from the slab's highest atom under the layer alone. Atoms count as bonded within 1.22 times the sum of their covalent radii plus 0.1 Å, and hollows of different stacking aren't told apart. Wavenumbers are with the slab held still, so by the reduced mass the stretch of a bond to one of its atoms is too low, by up to about half where that atom is much the lighter. The layer is held still too, so the stretch of a heavy atom's bond to one of its light atoms can be several times too low. The layer's copies are spectators, and whatever the equation names is added to them. Every structure has that same count, which stay whole on the slab but are arranged anew, and its energy is taken against the layer alone, as its own search arranged it, which needn't be the lowest way. What is added can squeeze the spectators into the rest of a small cell, which can cost more than on a wide face at this coverage. Only a metal atom that is added, bare or in a complex, may bond to spectators, and not if one of its ligands is their like. Any other bond to one counts as another species, and so as another step. Whether such a layer would form, or last at a process's temperature, isn't tested here. Each reactant and product is at its lowest found, in a cell of its own with the whole layer. But Mo((CH3)3CN)2(N(CH3)2)2* was sought by landing the free molecule, so a lower form may lie behind a barrier. A path may pass through such a form, and the values still count from the given one.", "the_layer_alone_in_rev-vdW-DF2": {"copies_by_their_bonds": {"H to 3 Mo": 8}}, "search": "The learned potential PET-MAD began 18 scans and 40 guesses with the bonds half made, tried tops in 64 further arrangements of the spectators, and refined the lowest. DFT tried 3 of its lowest paths, and a lower one may exist. Moves between sites, of the spectators too, are taken to be faster than the step.", "known_errors": ["Against 15 barriers of small molecules on Ru, Rh, Ir and NiAl, derived from measurements (three are those of functionals that match molecular beams, one of them RPBE), the mean absolute error was 0.41 eV (46% of the mean size) in rev-vdW-DF2, 0.50 (55%) in r²SCAN+rVV10, 0.35 (39%) in optB88-vdW and 0.16 (18%) in RPBE. On average rev-vdW-DF2 put the 7 from the gas 0.56 eV (77%) too low, the 5 splittings on the surface 0.29 eV (31%) too low and the 3 recombinations 0.28 eV (22%) too high. In rev-vdW-DF2, 29 differences between them of over 0.2 eV (0.87 on average) were 58% off, and 86% had the right sign. So rev-vdW-DF2 missed our pass mark (0.2 eV and 25%, with differences under 50% off and 85% right in sign). RPBE met it. Trends between faces are barely tested. No measured case had a halogen, a precursor or a large ligand, or was on Mo or a silicide.", "In all 26 whole reactions that were checked against tabulated enthalpies (of metal halides, carbonyls and RuO₄), all four methods put the way from the gaseous precursor to the film too far uphill, by a mean 1.6 to 1.9 eV a molecule (47% to 57% of the mean size). Their spread doesn't show this error, and how it's shared among the steps is unknown.", "That check is of clean faces. Among spectators only two values were checked, water's binding among O on Ru and CO's barrier to burning among O on Rh (with 0.44 of a layer, against the measured 0.5), and the mean absolute error was 0.18 eV (20% of the mean size) in rev-vdW-DF2, 0.33 (37%) in r²SCAN+rVV10, 0.18 (21%) in optB88-vdW and 0.27 (30%) in RPBE. These are too few for a pass.", "A lower arrangement may exist. A fragment that is no step's reactant has seldom had such a start.", "Of 161 random states and tops on covered faces, a search twice as long from another seed found one lower by over 0.1 eV for 29 (18%), by 1.12 eV at most, and only a higher one for 25. It found one for 1 of the 2 that had none.", "In 14 random cases with no spin in the narrower cells, VASP's r²SCAN+rVV10 gave the saddles' heights over their two ends within 0.008 eV of this program's on average (1.0% of their mean size), and 0.04 eV at worst."], "outcome": "The top is a saddle that was converged on DFT's forces, with a negative curvature along its mode. DFT relaxations from its two sides gave the structures before and after it. Those could stop at 0.05 eV/Å, so either may be a shelf and no true minimum.", "top_above_the_reactants_eV": {"covered": {"rev-vdW-DF2": 0.78, "r²SCAN+rVV10": 0.81, "optB88-vdW": 0.88, "RPBE": 0.97, "range": "0.19 eV, 22% of their mean size (0.10 eV without RPBE)"}, "clean": {"rev-vdW-DF2": 0.76, "r²SCAN+rVV10": 0.8, "optB88-vdW": 0.86, "RPBE": 0.95}}, "top_above_the_free_molecule_eV": {"covered": {"rev-vdW-DF2": -3.83, "r²SCAN+rVV10": -4.42, "optB88-vdW": -3.74, "RPBE": 0.64, "range": "5.06 eV, 160% of their mean size (0.68 eV without RPBE)", "signs": "differ, but only by RPBE's"}, "clean": {"rev-vdW-DF2": -3.92, "r²SCAN+rVV10": -4.48, "optB88-vdW": -3.82, "RPBE": 0.51}}, "rise_of_the_top_from_the_clean_face_eV": {"rev-vdW-DF2": 0.09, "r²SCAN+rVV10": 0.05, "optB88-vdW": 0.09, "RPBE": 0.13, "range": "0.08 eV, of values near zero (0.04 eV without RPBE)", "signs": "agree"}, "entrance": "PET-MAD pressed the molecule through the layer onto the slab and lifted it off in several ways, and DFT relaxed only the highest point of the lowest one or two, with the height of its centre held and springs that keep its bonds from stretching far, which can raise it. A point whose layer then moved by over 0.8 Å is passed over, so the easiest way in may be lower. It lay 3.0 Å from the slab, and at -0.63 eV against the free molecule in rev-vdW-DF2. So no clear barrier over the gas was seen, but the potential may hide one further in.", "rates": {"about": "By transition-state theory, at kT/h over the highest in free energy of the top and the two sides, with no tunnelling, diffusion or count of equivalent paths. Where two fragments meet, a constant is per site, and is to be multiplied by both coverages. The adsorbate's atoms vibrate harmonically on a rigid slab, with imaginary modes and those under 50 cm⁻¹ raised to that, which understates the entropy of what is loosely bound. They leave out the layer's own vibrations and the entropy of its arrangements. The products apart have no energy here, so no rise to them is counted.", "°C": [200, 300, 400], "forward": {"rev-vdW-DF2_zero_point_change_to_the_top_eV": -0.17, "rev-vdW-DF2_prefactor_over_the_top_at_300_°C_per_s": "2.1e+12", "log10_rate_constant_per_s": {"rev-vdW-DF2": [5.8, 7.0, 7.9], "r²SCAN+rVV10": [5.5, 6.7, 7.6], "optB88-vdW": [4.8, 6.1, 7.1], "RPBE": [3.8, 5.4, 6.4], "range": [2.0, 1.6, 1.5], "range_without_RPBE": [1.0, 0.9, 0.8]}}, "from_the_gas": {"about": "Of an ideal gas that is trapped at every collision, and then either leaves or takes this step, on 15 sites a nm². It assumes a free way to where the path begins, which may be a ready hole in the layer, so the real chance may be orders of magnitude lower.", "collisions_per_site_and_s_at_10_Pa": [4500.0, 4100.0, 3700.0], "log10_chance_per_collision_if_the_way_in_is_free": {"rev-vdW-DF2": [0.0, 0.0, 0.0], "r²SCAN+rVV10": [0.0, 0.0, 0.0], "optB88-vdW": [0.0, 0.0, 0.0], "RPBE": [-16.5, -15.6, -14.9], "range": [16.5, 15.6, 14.9], "range_without_RPBE": [0.0, 0.0, 0.0]}}}, "in_rev-vdW-DF2": {"apart": {"Mo((CH3)3CN)2(N(CH3)2)2*": "Mo to 4 Mo; N to 1 Mo (×4)", "H*": "H to 3 Mo"}, "along_the_path": {"before": {"eV_against_the_top_on_the_structures_mesh": -0.79, "parting_C2–H4_Å": 1.11, "bonded": "Mo to 4 Mo; N to 1 Mo (×4)"}, "top": {"eV_against_the_top_on_the_structures_mesh": 0.0, "parting_C2–H4_Å": 1.56, "bonded": "Mo to 4 Mo; C to 1 Mo; H to 1 Mo; N to 1 Mo (×4)"}, "after": {"eV_against_the_top_on_the_structures_mesh": -0.56, "parting_C2–H4_Å": 2.38, "bonded": "Mo to 4 Mo; C to 1 Mo; H to 3 Mo; N to 1 Mo (×4)"}}, "at_the_top": {"bonds_to_the_slab_Å": {"Mo1–Mo(s)": [2.68, 2.68, 2.8, 2.84], "C2–Mo(s)": [2.45], "H4–Mo(s)": [1.85], "N15–Mo(s)": [1.98], "N29–Mo(s)": [1.97], "N34–Mo(s)": [2.21], "N43–Mo(s)": [2.2]}, "own_bonds_Å": {"C2–C6": 1.54, "C6–C7": 1.54, "C6–C11": 1.54, "Mo1–N15": 2.05, "C6–N15": 1.48, "C16–C20": 1.54, "C20–C21": 1.54, "C20–C25": 1.54, "Mo1–N29": 2.08, "C20–N29": 1.49, "Mo1–N34": 2.2, "C30–N34": 1.46, "N34–C35": 1.46, "Mo1–N43": 2.19, "C39–N43": 1.46, "N43–C44": 1.47}, "bader_charge_e": -1.86, "bader_charges_e": {"Mo1": 1.2, "C2": -0.21, "C6": 0.36, "C7": 0.02, "C11": 0.02, "N15": -1.12, "C16": 0.02, "C20": 0.35, "C21": 0.01, "C25": 0.01, "N29": -1.12, "C30": 0.27, "N34": -1.1, "C35": 0.27, "C39": 0.29, "N43": -1.1, "C44": 0.28}, "work_function_eV": {"the_layer_alone": 4.85, "with_it": 3.6}, "wavenumbers_cm-1": "1112i 65 71 79 92 97 109 127 134 147 154 171 175 183 189 193 202 208 224 230 243 248 250 255 261 274 281 285 290 294 309 312 326 333 344 365 400 408 414 420 430 493 497 508 510 517 531 539 558 593 708 766 793 882 882 885 889 908 912 926 933 936 961 991 995 1000 1001 1011 1045 1057 1058 1093 1106 1113 1117 1119 1138 1152 1164 1168 1169 1178 1188 1318 1327 1330 1344 1347 1355 1357 1364 1379 1387 1390 1392 1396 1402 1408 1411 1413 1417 1417 1427 1432 1436 1437 1443 1447 1458 1468 1476 1571 2760 2777 2810 2840 2843 2860 2863 2867 2879 2881 2887 2903 2909 2917 2925 2927 2948 2970 2977 2982 2983 2990 2991 2993 3002 3031 3056 3057 3063", "to_the_nearest_spectators_Å": ["H13–H(l) 2.19", "H5–H(l) 2.23", "H24–H(l) 2.38"], "structure_Å": "Mo1 0.00 0.00 2.11; C2 -2.79 3.36 2.54; H3 -3.59 3.88 3.10; H4 -3.81 3.06 1.40; H5 -1.90 4.00 2.61; C6 -2.54 1.96 3.12; C7 -1.88 2.05 4.52; H8 -1.66 1.04 4.90; H9 -2.56 2.55 5.23; H10 -0.95 2.63 4.49; C11 -3.90 1.28 3.35; H12 -3.82 0.37 3.96; H13 -4.38 0.99 2.39; H14 -4.59 1.97 3.85; N15 -1.68 1.18 2.20; C16 3.91 -1.29 3.44; H17 4.11 -0.22 3.46; H18 4.37 -1.72 2.53; H19 4.44 -1.74 4.30; C20 2.42 -1.66 3.50; C21 2.38 -3.20 3.64; H22 1.39 -3.57 3.94; H23 3.10 -3.51 4.40; H24 2.66 -3.68 2.69; C25 1.76 -1.03 4.74; H26 2.25 -1.36 5.66; H27 0.69 -1.32 4.79; H28 1.82 0.07 4.70; N29 1.69 -1.19 2.29; C30 0.77 3.08 2.60; H31 0.82 3.19 3.70; H32 -0.28 3.20 2.29; H33 1.39 3.91 2.18; N34 1.28 1.78 2.15; C35 2.68 1.73 2.57; H36 2.79 1.69 3.68; H37 3.23 2.65 2.25; H38 3.18 0.83 2.17; C39 -0.76 -3.06 2.66; H40 0.25 -3.27 2.25; H41 -1.44 -3.89 2.38; H42 -0.67 -3.08 3.77; N43 -1.26 -1.78 2.17; C44 -2.63 -1.68 2.67; H45 -2.66 -1.52 3.77; H46 -3.15 -0.81 2.22; H47 -3.21 -2.60 2.46; Mo(s) -1.70 1.17 0.21; Mo(s) -0.92 -1.41 0.03; Mo(s) 1.01 1.32 0.00; Mo(s) 1.79 -1.28 0.32; Mo(s) -2.66 3.74 0.12; H(l) -5.99 0.32 1.07; H(l) -2.27 5.52 1.03; H(l) 4.03 -4.78 1.09"}}, "run_times": ["a search for a fragment's layers with the learned potential PET-MAD (142 atoms): 2,122 s on 16 vCPUs (AMD EPYC).", "anneals by molecular dynamics, and relaxations with a learned potential, and not DFT (108 atoms): 107 s on one shared H100.", "relaxations with a learned potential, and not DFT (108 atoms): 2 s on one shared H100.", "rev-vdW-DF2 relaxation of a slab in our DFT code, 4 runs (108 atoms): 71 to 119 s each on 16 vCPUs (AMD EPYC).", "rev-vdW-DF2 single point on a slab in our DFT code, with a search for lower electronic states, 3 runs (108 to 155 atoms): 48 to 581 s each on 16 vCPUs (AMD EPYC).", "a search for a fragment's poses with the learned potential PET-MAD (147 atoms): 1,526 s on 16 vCPUs (AMD EPYC).", "a search for a step's saddles with the learned potential PET-MAD, 2 runs (147 to 155 atoms): 798 to 1,020 s each on 16 vCPUs (AMD EPYC).", "a search for a fragment's poses among spectators with the learned potential PET-MAD (155 atoms): 1,338 s on 16 vCPUs (AMD EPYC).", "rev-vdW-DF2 search for a saddle and its ends in our DFT code, with the learned potential PET-MAD choosing the steps (155 atoms): 1,495 s on 16 vCPUs (AMD EPYC).", "a run of our DFT code that needed more memory (108 atoms): 444 s on 16 vCPUs (AMD EPYC).", "rev-vdW-DF2 single point on a slab in our DFT code, with a search for lower electronic states (108 atoms): 205 s on 32 vCPUs (AMD EPYC).", "r²SCAN+rVV10 single point on a slab in our DFT code, with a search for lower electronic states, 2 runs (108 to 155 atoms): 216 to 297 s each on 16 vCPUs (AMD EPYC).", "optB88-vdW single point on a slab in our DFT code, with a search for lower electronic states, 2 runs (108 to 155 atoms): 85 to 108 s each on 16 vCPUs (AMD EPYC).", "RPBE single point on a slab in our DFT code, with a search for lower electronic states, 2 runs (108 to 155 atoms): 67 to 99 s each on 16 vCPUs (AMD EPYC).", "rev-vdW-DF2 force constants of an adsorbate by finite differences in our DFT code, 8 runs (155 atoms): 1,064 to 1,708 s each on 16 vCPUs (AMD EPYC)."]}